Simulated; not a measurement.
{"formula": "Pb2AlSnS5", "space_group": "Cmc2_1", "property": "Bader charges", "method": {"name": "r²SCAN, with Bader's analysis of the density", "program": "our DFT code", "known_error": "In our tests on over 100 crystals, our DFT code's and VASP's mean charges of an element differed by 0.01 e in the median, and by about 0.3 e at most, in perchlorates, where our DFT code's match a calculation with all the electrons."}, "notes": ["Sites are numbered by element in the order of the structure's list, and are given only where an element's atoms differ by 0.05 e or more.", "A Bader charge is not an oxidation state: in a salt it's usually smaller, and in an alloy it also counts how the atoms share the space.", "Our own script averages the atoms' charges, and gives any maximum of the density on a bond between two like atoms of a non-metal or metalloid to those atoms.", "Electrons between the atoms, as in an electride, count as an atom's unless the density has a maximum there.", "The values leave out spin–orbit coupling."], "values": {"mean_charges_e": {"Pb": 1.1, "Al": 2.33, "Sn": 1.35, "S": -1.18}, "charges_of_unlike_sites_e": {"S1": -1.45, "S2": -0.97, "S3": -1.21, "S4": -1.0, "S5": -1.26}, "mean_basin_volumes_Å3": {"Pb": 24.2, "Al": 5.2, "Sn": 17.9, "S": 28.3}}, "structure": {"cell": {"a": 3.818, "b": 17.488, "c": 12.746}, "sites": [["Pb", "4a", 0, 0.1194, 0], ["Pb", "4a", 0, 0.127, 0.3483], ["Al", "4a", 0, 0.4481, 0.2426], ["Sn", "4a", 0, 0.2051, 0.6418], ["S", "4a", 0, 0.0367, 0.6431], ["S", "4a", 0, 0.2891, 0.9965], ["S", "4a", 0, 0.3225, 0.291], ["S", "4a", 0, 0.3531, 0.6597], ["S", "4a", 0, 0.4891, 0.8935]], "relaxed_in": "r²SCAN", "starting_structure": "a calculated one from the Alexandria database"}, "ground_state": {"method": "r²SCAN", "program": "our DFT code", "energy_above_hull_meV_per_atom": 55, "magnetic_order": "none"}, "run_times": {"this_property": ["Our DFT code, r²SCAN single point with Bader charges (18 atoms, 240 k-points): 36 s on 16 vCPUs (Intel Xeon)."]}}